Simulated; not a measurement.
{"formula": "Ba2Gd(BO3)2Cl", "space_group": "P2_1/m", "property": "electric field gradients and quadrupole couplings", "method": {"name": "r²SCAN", "program": "dft", "known_error": "In our tests on 74 crystals, none a known magnet or with a U, 83 quadrupole couplings lay typically 10% from the measured ones, but small ones can be far off, and in four salts with nearly degenerate d orbitals Fe's Mössbauer splittings were mostly 1.6 to 3 times too large."}, "notes": ["The gradients are for atoms at rest. Vzz is the tensor's principal value of largest size. A coupling is the size of eQVzz/h, for the isotope's tabulated quadrupole moment Q (Stone, IAEA, INDC(NDS)-0833, 2021). A site's number counts its element's sites in the structure's order.", "Spin–orbit coupling is left out, which can move the gradients at and beside Gd. In our tests it moved some heavy elements' by next to nothing, and Bi's in Bi₂Se₃ by over half.", "The gradient at Gd is less sure than the known error says: in our tests on three metals, Gd's was 0.4 to 1.6 times the measured one.", "The gradients are those of the magnetic state, whose order, uneven filling of the orbitals or slight distortion can give a site a gradient or an asymmetry that the structure's symmetry forbids. Where it makes a site's atoms differ, the largest is given. An NQR line leaves out the hyperfine field of that order, which would split it.", "The remaining notes are on the crystal's structure and ground state.", "The gap in r²SCAN is typically 20 to 30% too narrow, by our tests.", "r²SCAN can choose the wrong magnetic order, or give one to a crystal that really has none."], "caution": "Some of these results are doubtful; see the notes after them.", "values": {"sites": {"Ba1": {"Vzz_1e21_V_per_m2": 13.6, "asymmetry": 0.96, "isotope": "137Ba", "quadrupole_coupling_size_MHz": 77.8, "highest_NQR_line_MHz": 44.5}, "Ba2": {"Vzz_1e21_V_per_m2": -16.3, "asymmetry": 0.62, "isotope": "137Ba", "quadrupole_coupling_size_MHz": 93.0, "highest_NQR_line_MHz": 49.4}, "Gd": {"Vzz_1e21_V_per_m2": -2.86, "asymmetry": 0.01, "isotope": "155Gd", "quadrupole_coupling_size_MHz": 87.9, "highest_NQR_line_MHz": 44.0}, "B1": {"Vzz_1e21_V_per_m2": 2.67, "asymmetry": 0.13, "isotope": "11B", "quadrupole_coupling_size_MHz": 2.62, "highest_NQR_line_MHz": 1.31}, "B2": {"Vzz_1e21_V_per_m2": 2.62, "asymmetry": 0.17, "isotope": "11B", "quadrupole_coupling_size_MHz": 2.57, "highest_NQR_line_MHz": 1.29}, "O1": {"Vzz_1e21_V_per_m2": -5.3, "asymmetry": 0.66, "isotope": "17O", "quadrupole_coupling_size_MHz": 3.28, "highest_NQR_line_MHz": 0.918}, "O2": {"Vzz_1e21_V_per_m2": -5.5, "asymmetry": 0.63, "isotope": "17O", "quadrupole_coupling_size_MHz": 3.41, "highest_NQR_line_MHz": 0.958}, "O3": {"Vzz_1e21_V_per_m2": -5.0, "asymmetry": 0.84, "isotope": "17O", "quadrupole_coupling_size_MHz": 3.1, "highest_NQR_line_MHz": 0.84}, "O4": {"Vzz_1e21_V_per_m2": -4.98, "asymmetry": 0.79, "isotope": "17O", "quadrupole_coupling_size_MHz": 3.08, "highest_NQR_line_MHz": 0.843}, "Cl": {"Vzz_1e21_V_per_m2": -1.41, "asymmetry": 0.72, "Vzz_axis": "at 69° to its shortest bond (to Ba)", "isotope": "35Cl", "quadrupole_coupling_size_MHz": 2.78, "highest_NQR_line_MHz": 1.51}}}, "structure": {"cell": {"a": 6.478, "b": 5.336, "c": 11.384, "beta": 95.91}, "sites": [["Ba", "2e", 0.0939, 0.25, 0.2084], ["Ba", "2e", 0.3413, 0.25, 0.5735], ["Gd", "2e", 0.3461, 0.25, 0.9114], ["B", "2e", 0.6249, 0.25, 0.2778], ["B", "2e", 0.7894, 0.25, 0.9246], ["O", "2e", 0.4748, 0.25, 0.3545], ["O", "2e", 0.9902, 0.25, 0.9023], ["O", "4f", 0.2893, 0.5292, 0.7584], ["O", "4f", 0.3227, 0.5306, 0.0673], ["Cl", "2e", 0.8497, 0.25, 0.5848]], "relaxed_in": "r²SCAN", "starting_structure": "a calculated one from the Materials Project"}, "ground_state": {"method": "r²SCAN", "program": "dft", "energy_above_hull_meV_per_atom": 0, "magnetic_order": "antiferromagnetic"}, "notes_on_the_results": {"notes": ["By Löwdin's projections, Cl's p orbital along the axis of Vzz holds 1.84 electrons, and the two across it 1.83 each on average. These counts move charge from anions to cations, so they compare only between sites with like neighbours, and to about 0.03 electron. In our tests an imbalance of under 0.2 electron followed the gradient poorly.", "Where the asymmetry is near 1, Vzz's sign and axis say little."]}, "run_times": {"this_property": ["r²SCAN single point with electric field gradients (24 atoms, 108 k-points, spin-polarised): 68 s on 16 vCPUs (AMD EPYC).", "r²SCAN single point (24 atoms, 108 k-points, spin-polarised): 62 s on 16 vCPUs (AMD EPYC).", "Together these used 35 vCPU-minutes."]}}